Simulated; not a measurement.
{"formula": "C26H28Cl2N4O2RuS2", "space_group": "C2", "property": "Bader charges", "method": {"name": "r²SCAN+rVV10, with Bader's analysis of the density", "program": "our DFT code", "known_error": "In our tests on over 100 crystals, our DFT code's and VASP's mean charges of an element differed by 0.01 e in the median, and by about 0.3 e at most, in perchlorates, where our DFT code's match a calculation with all the electrons."}, "notes": ["Sites are numbered by element in the order of the structure's list, and are given only where an element's atoms differ by 0.05 e or more.", "A Bader charge is not an oxidation state: in a salt it's usually smaller, and in an alloy it also counts how the atoms share the space.", "Our own script averages the atoms' charges, and gives any maximum of the density on a bond between two like atoms of a non-metal or metalloid to those atoms.", "The remaining notes are on the crystal's structure and ground state.", "In a crystal of molecules, the gap in r²SCAN+rVV10 was typically 35 to 45% narrower than by G₀W₀ in our tests."], "structure": {"cell": {"a": 15.641, "b": 10.202, "c": 8.16, "beta": 94.87}, "sites": [["N", "4c", 0.0313, 0, 0.1653], ["N", "4c", 0.1323, 0.1458, 0.9949], ["H", "4c", 0.0347, 0.7369, 0.1844], ["H", "4c", 0.0508, 0.1618, 0.4154], ["H", "4c", 0.061, 0.5993, 0.6617], ["H", "4c", 0.0692, 0.4895, 0.0399], ["H", "4c", 0.0896, 0.3232, 0.4671], ["H", "4c", 0.1049, 0.0804, 0.6945], ["H", "4c", 0.1013, 0.5046, 0.2558], ["H", "4c", 0.1374, 0.8879, 0.253], ["H", "4c", 0.1465, 0.2176, 0.3355], ["H", "4c", 0.1567, 0.3957, 0.1277], ["H", "4c", 0.1617, 0.6989, 0.029], ["H", "4c", 0.1825, 0.2916, 0.849], ["H", "4c", 0.2011, 0.9428, 0.5401], ["H", "4c", 0.194, 0.4966, 0.8305], ["Ru", "2a", 0, 0.1607, 0], ["C", "4c", 0.016, 0.7825, 0.7528], ["C", "4c", 0.0261, 0.919, 0.7591], ["C", "4c", 0.0696, 0.7048, 0.667], ["C", "4c", 0.0841, 0.2472, 0.3726], ["C", "4c", 0.0948, 0.9755, 0.6855], ["C", "4c", 0.095, 0.4386, 0.1504], ["C", "4c", 0.1136, 0.9698, 0.1769], ["C", "4c", 0.1346, 0.7646, 0.5887], ["C", "4c", 0.149, 0.8987, 0.5999], ["C", "4c", 0.1696, 0.0483, 0.0953], ["C", "4c", 0.1964, 0.212, 0.934], ["C", "4c", 0.2237, 0.661, 0.0037], ["C", "4c", 0.2403, 0.5569, 0.9013], ["O", "4c", 0.0535, 0.379, 0.7419], ["S", "4c", 0.0218, 0.3114, 0.1966], ["Cl", "4c", 0.1983, 0.6706, 0.4685]], "relaxed_in": "r²SCAN+rVV10", "starting_structure": "a measured one from the Crystallography Open Database"}, "values": {"mean_charges_e": {"N": -1.29, "H": 0.08, "Ru": 1.02, "C": 0.1, "O": -1.36, "S": 1.3, "Cl": -0.28}, "charges_of_unlike_sites_e": {"H1": 0.04, "H2": 0.07, "H3": 0.11, "H4": 0.07, "H5": 0.11, "H6": 0.08, "H7": 0.08, "H8": 0.08, "H9": 0.09, "H10": 0.1, "H11": 0.04, "H12": 0.1, "H13": 0.07, "H14": 0.08, "C1": -0.03, "C2": 0.41, "C3": 0.02, "C4": -0.21, "C5": -0.01, "C6": -0.2, "C7": 0.58, "C8": 0.03, "C9": 0.01, "C10": 0.39, "C11": 0.45, "C12": -0.06, "C13": -0.06}, "mean_basin_volumes_Å3": {"N": 11.1, "H": 6.4, "Ru": 13.2, "C": 10.8, "O": 18.1, "S": 10.5, "Cl": 31.5}}, "ground_state": {"method": "r²SCAN+rVV10", "program": "our DFT code", "energy_above_hull_meV_per_atom": 263, "magnetic_order": "none"}, "notes_on_the_results": {"notes": ["The remaining notes are on the crystal's structure and ground state.", "Its volume ends 5% smaller than in the measured structure from which it began. The calculation leaves out thermal and zero-point expansion."]}, "run_times": {"this_property": ["Our DFT code, r²SCAN+rVV10 single point with Bader charges (65 atoms, 72 k-points): 1.9 min on 16 vCPUs (Intel Xeon)."]}}